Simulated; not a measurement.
{"material": "Rh(111) on Al-ended Ti₂AlC(0001) (211 MAX structure)", "family": "metal films on ceramics with which they would react", "design": {"metal": "Rh(111)", "substrate": "Ti2AlC(0001):Al"}, "interface": "Rh(111) on Al-ended Ti₂AlC(0001) (211 MAX structure)", "metal_structure": "fcc", "model": "A clean film on a clean face, at 0 K. It is strained to a common cell with at least six of its atoms to a layer, and never to a smaller one or a multiple of that, even where the two lattices match, so it usually meets the face at many different sites. The work of adhesion is the work to part them, or twice the metal's surface energy if that is less. The contact angle follows from it by the Young–Dupré equation.", "method": "r²SCAN+rVV10 with PAW at 450 eV, in the DFT code. The learned potential PET-MAD searched for the face's reconstruction and the film's placing, and DFT relaxed the lowest that it found, with the ceramic's lower half held and the film's outer layers rigid. There is no dipole correction. Each material's crystal and surface energy, and an insulator's band edges, were calculated once beforehand, and aren't among this design's timed runs.", "check_against_measurements": {"summary": "This method failed its check. On 45 pairs that would react, changes in the work of adhesion were 1.3 J/m² from those of liquid drops, mostly read at second hand, where 0.45 was allowed and predicting none gives 0.94. Under half of the large changes had the right sign. The drops' works were divided by 0.78, for temperature. A real drop lies on the products of its reaction, while this film lies on the unreacted crystal. The angle was not scored, and the height and any barrier are unchecked.", "properties": {}}, "warnings": ["This face's ending names its highest atoms, or an ionic crystal's highest cation, which needn't make up its whole outer plane."], "work_of_adhesion_J_per_m2": 4.79, "work_to_part_J_per_m2": 4.79, "work_to_part_before_sides_relax_J_per_m2": 5.15, "work_to_part_by_PET_MAD_J_per_m2": 4.49, "given_back_as_sides_relax_J_per_m2": {"film": 0.09, "ceramic": 0.27}, "contact_angle_degrees": 37, "metal_surface_energy_J_per_m2": 2.67, "ceramic_surface_energy_mean_of_both_faces_J_per_m2": 2.33, "first_layer_above_highest_ceramic_atom_angstrom": 1.91, "first_layer_to_nearest_ceramic_atom": {"Rh–Al": {"least_angstrom": 2.42, "mean_angstrom": 2.46, "film_atoms": 9, "film_atoms_near_the_least": 9, "near_means_within_angstrom": 0.35}, "Rh–Ti": {"least_angstrom": 4.34, "mean_angstrom": 4.45, "film_atoms": 9, "film_atoms_near_the_least": 9, "near_means_within_angstrom": 0.35}, "Rh–C": {"least_angstrom": 5.5, "mean_angstrom": 5.59, "film_atoms": 9, "film_atoms_near_the_least": 9, "near_means_within_angstrom": 0.35}}, "in_the_top_angstrom_of_a_cell_of_the_bare_face": "1 Al", "area_angstrom2": 56.4, "film_principal_strains": [0.004, 0.004], "angle_as_laid_between_film_shortest_in_plane_bond_and_face_shortest_repeat_degrees": 19.1, "k_mesh": [4, 4, 1], "crystals": ["Ti₂AlC is indexed in P63/mmc, with a = 3.049 Å, c = 13.687 Å, as DFT relaxed it. It started from the Materials Project's entry mp-12990, which PET-MAD relaxed first."], "structure_relaxed_by_PET_MAD": {"cell_angstrom": [[-1.525, 7.923, 0.0], [-7.624, 2.641, 0.0], [0.0, 0.0, 31.044]], "elements": ["Al", "Al", "Al", "Al", "Al", "Al", "Al", "Ti", "Ti", "Ti", "Ti", "Ti", "Ti", "Ti", "C", "C", "C", "C", "C", "C", "C", "Ti", "Ti", "Ti", "Ti", "Ti", "Ti", "Ti", "Al", "Al", "Al", "Al", "Al", "Al", "Al", "Ti", "Ti", "Ti", "Ti", "Ti", "Ti", "Ti", "C", "C", "C", "C", "C", "C", "C", "Ti", "Ti", "Ti", "Ti", "Ti", "Ti", "Ti", "Rh", "Rh", "Rh", "Rh", "Rh", "Rh", "Rh", "Rh", "Rh", "Rh", "Rh", "Rh", "Rh", "Rh", "Rh", "Rh", "Rh", "Rh", "Rh", "Rh", "Rh", "Rh", "Rh", "Rh", "Rh", "Rh", "Rh", "Rh", "Rh", "Rh", "Rh", "Rh", "Rh", "Rh", "Rh", "Rh"], "positions_angstrom": [[-3.38, 3.592, 16.953], [-8.31, 5.825, 16.928], [-0.903, 0.446, 16.93], [-6.046, 4.274, 16.93], [-1.426, 5.831, 16.953], [-6.092, 8.799, 17.047], [-4.341, 6.395, 16.953], [-1.564, 4.381, 14.589], [-6.12, 7.021, 14.693], [-7.626, 4.397, 14.589], [-4.574, 4.439, 14.59], [-7.634, 9.704, 14.694], [-3.03, 1.753, 14.69], [-3.02, 7.016, 14.588], [-7.622, 7.927, 13.522], [-4.587, 7.919, 13.522], [-6.105, 5.294, 13.466], [-3.052, 5.278, 13.438], [-4.572, 2.63, 13.522], [-1.539, 2.626, 13.465], [0.013, -0.009, 13.466], [-3.063, 3.501, 12.326], [-7.628, 6.17, 12.336], [-1.537, 0.869, 12.335], [-6.09, 3.513, 12.336], [-1.507, 6.157, 12.326], [-6.102, 8.799, 12.371], [-4.587, 6.177, 12.327], [-1.525, 4.401, 10.059], [-6.099, 7.042, 10.059], [-7.624, 4.401, 10.059], [-4.574, 4.401, 10.059], [-7.624, 9.683, 10.059], [-3.049, 1.761, 10.059], [-3.049, 7.042, 10.059], [-3.05, 3.52, 7.792], [-7.624, 6.161, 7.792], [-1.525, 0.88, 7.792], [-6.1, 3.52, 7.792], [-1.525, 6.161, 7.792], [-6.1, 8.802, 7.792], [-4.575, 6.161, 7.792], [-7.624, 7.922, 6.618], [-4.575, 7.922, 6.618], [-6.099, 5.281, 6.618], [-3.05, 5.281, 6.618], [-4.575, 2.641, 6.618], [-1.525, 2.641, 6.618], [-1.525, 7.922, 6.618], [-1.525, 4.401, 5.5], [-6.099, 7.042, 5.5], [-7.624, 4.401, 5.5], [-4.575, 4.401, 5.5], [-7.624, 9.683, 5.5], [-3.05, 1.761, 5.5], [-3.05, 7.042, 5.5], [-4.566, 4.921, 18.912], [-1.986, 4.128, 18.91], [-7.04, 5.834, 18.968], [-4.068, 2.338, 18.994], [-1.534, 1.528, 18.976], [-6.657, 3.163, 18.969], [-5.073, 7.622, 18.991], [-2.587, 6.76, 18.911], [-7.618, 8.489, 18.993], [-5.564, 6.15, 21.209], [-3.048, 5.27, 21.184], [-8.116, 7.024, 21.199], [-5.093, 3.499, 21.199], [-2.552, 2.65, 21.211], [-7.62, 4.389, 21.174], [-6.097, 8.79, 21.224], [-3.558, 7.926, 21.199], [-8.65, 9.648, 21.21], [-6.606, 7.322, 23.357], [-4.064, 6.442, 23.357], [-1.523, 5.562, 23.357], [-6.097, 4.681, 23.357], [-3.556, 3.801, 23.357], [-1.015, 2.921, 23.357], [-5.589, 2.041, 23.357], [-3.048, 1.16, 23.357], [-0.507, 0.28, 23.357], [-4.573, 4.975, 25.544], [-2.031, 4.094, 25.544], [-7.114, 5.855, 25.544], [-4.064, 2.334, 25.544], [-1.523, 1.454, 25.544], [-6.606, 3.214, 25.544], [-5.081, 7.616, 25.544], [-2.54, 6.735, 25.544], [-7.622, 8.496, 25.544]]}, "structure_relaxed_by_DFT": {"cell_angstrom": [[-1.525, 7.923, 0.0], [-7.624, 2.641, 0.0], [0.0, 0.0, 31.044]], "elements": ["Al", "Al", "Al", "Al", "Al", "Al", "Al", "Ti", "Ti", "Ti", "Ti", "Ti", "Ti", "Ti", "C", "C", "C", "C", "C", "C", "C", "Ti", "Ti", "Ti", "Ti", "Ti", "Ti", "Ti", "Al", "Al", "Al", "Al", "Al", "Al", "Al", "Ti", "Ti", "Ti", "Ti", "Ti", "Ti", "Ti", "C", "C", "C", "C", "C", "C", "C", "Ti", "Ti", "Ti", "Ti", "Ti", "Ti", "Ti", "Rh", "Rh", "Rh", "Rh", "Rh", "Rh", "Rh", "Rh", "Rh", "Rh", "Rh", "Rh", "Rh", "Rh", "Rh", "Rh", "Rh", "Rh", "Rh", "Rh", "Rh", "Rh", "Rh", "Rh", "Rh", "Rh", "Rh", "Rh", "Rh", "Rh", "Rh", "Rh", "Rh", "Rh", "Rh", "Rh"], "positions_angstrom": [[-3.411, 3.587, 16.949], [-8.341, 5.784, 16.926], [-0.843, 0.436, 16.928], [-6.06, 4.321, 16.925], [-1.403, 5.807, 16.95], [-6.095, 8.794, 17.046], [-4.331, 6.432, 16.95], [-1.568, 4.384, 14.594], [-6.111, 7.024, 14.684], [-7.625, 4.399, 14.596], [-4.566, 4.442, 14.594], [-7.632, 9.698, 14.684], [-3.033, 1.756, 14.682], [-3.017, 7.01, 14.594], [-7.623, 7.927, 13.522], [-4.582, 7.918, 13.522], [-6.104, 5.297, 13.468], [-3.05, 5.279, 13.433], [-4.57, 2.634, 13.521], [-1.539, 2.626, 13.468], [0.016, -0.008, 13.469], [-3.061, 3.502, 12.33], [-7.626, 6.172, 12.342], [-1.535, 0.87, 12.341], [-6.088, 3.515, 12.342], [-1.505, 6.159, 12.33], [-6.1, 8.801, 12.375], [-4.584, 6.178, 12.33], [-1.525, 4.401, 10.059], [-6.099, 7.042, 10.059], [-7.624, 4.401, 10.059], [-4.574, 4.401, 10.059], [-7.624, 9.683, 10.059], [-3.049, 1.761, 10.059], [-3.049, 7.042, 10.059], [-3.05, 3.52, 7.792], [-7.624, 6.161, 7.792], [-1.525, 0.88, 7.792], [-6.1, 3.52, 7.792], [-1.525, 6.161, 7.792], [-6.1, 8.802, 7.792], [-4.575, 6.161, 7.792], [-7.624, 7.922, 6.618], [-4.575, 7.922, 6.618], [-6.099, 5.281, 6.618], [-3.05, 5.281, 6.618], [-4.575, 2.641, 6.618], [-1.525, 2.641, 6.618], [-1.525, 7.922, 6.618], [-1.525, 4.401, 5.5], [-6.099, 7.042, 5.5], [-7.624, 4.401, 5.5], [-4.575, 4.401, 5.5], [-7.624, 9.683, 5.5], [-3.05, 1.761, 5.5], [-3.05, 7.042, 5.5], [-4.573, 4.93, 18.902], [-1.987, 4.118, 18.902], [-7.054, 5.84, 18.971], [-4.06, 2.33, 18.988], [-1.532, 1.514, 18.977], [-6.647, 3.175, 18.968], [-5.084, 7.622, 18.992], [-2.577, 6.762, 18.905], [-7.613, 8.502, 18.99], [-5.567, 6.148, 21.189], [-3.047, 5.271, 21.164], [-8.113, 7.03, 21.174], [-5.088, 3.497, 21.176], [-2.544, 2.649, 21.189], [-7.619, 4.391, 21.166], [-6.096, 8.792, 21.211], [-3.561, 7.927, 21.176], [-8.65, 9.658, 21.189], [-6.603, 7.324, 23.331], [-4.062, 6.444, 23.331], [-1.521, 5.564, 23.331], [-6.095, 4.683, 23.331], [-3.554, 3.803, 23.331], [-1.012, 2.923, 23.331], [-5.586, 2.042, 23.331], [-3.045, 1.162, 23.331], [-0.504, 0.282, 23.331], [-4.57, 4.977, 25.518], [-2.029, 4.096, 25.518], [-7.111, 5.857, 25.518], [-4.062, 2.336, 25.518], [-1.521, 1.456, 25.518], [-6.603, 3.216, 25.518], [-5.078, 7.618, 25.518], [-2.537, 6.737, 25.518], [-7.62, 8.498, 25.518]]}, "notes_on_the_results": {"warnings": ["The ceramic itself would cleave for less than the work of adhesion, at 4.66 J/m².", "By PET-MAD's energies of known phases, these two would react, by 0.51 eV an atom. This is their contact before any new phase has grown."]}, "run_times": ["search of a film's placings with PET-MAD (92 atoms): 81 s on 16 vCPUs (AMD EPYC).", "r²SCAN+rVV10 relaxation of a slab, 5 runs (36 to 92 atoms): 43 to 427 s each on 16 vCPUs (AMD EPYC, Intel Xeon)."]}